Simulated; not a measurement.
{"formula": "Cu3Zn", "space_group": "Imm2", "property": "orbital make-up of the electronic states", "method": {"name": "r²SCAN, with Löwdin's projections of the states", "program": "our DFT code", "known_error": "In our tests on 61 crystals, our DFT code and VASP agreed within 0.05 eV on a centre and 1 point on a share nine times in ten, but another choice of orbitals often changes a share by 10 to 60% of itself, and typically moves a centre by 0.1 eV, or by 0.3 for an early metal's d and 0.7 for a metal's p."}, "notes": ["Our DFT code projects the states on free atoms' orbitals, made orthogonal by Löwdin's method, and our own script averages over energy, so counts and shares are approximate.", "A shell's centre is the mean energy of the middle 80% of its filled states, over all its element's atoms, and its marks are the means around their 10% and 90% points. Its count includes its share of the bonds, so a formally empty shell has one too.", "In our tests against measurement (in arXiv:1505.05245 and arXiv:2007.11150), r²SCAN put the d states of Zn and Cd 1.6 to 3.2 eV too high.", "Energies are from the Fermi level, and states are counted down to −12 eV, or −17 for Zn 3d. A shell may have gaps between its marks, so its centre is a mean and needn't be a level. Weight in a distant band can pull a mark far out, and the centre too.", "Densities of states are of both spins, and are converged to about 5%, except beside narrow peaks and in dips. Those at the Fermi level are averaged over about 0.1 eV, so beside a steep edge they take in its tail."], "caution": "Some of these results are doubtful; see the notes after them.", "values": {"filled_shells": {"Cu 3d": {"electrons_per_atom": 9.8, "centre_eV": -3.16, "lower_mark_eV": -4.5, "upper_mark_eV": -2.0}, "Zn 3d": {"electrons_per_atom": 10.0, "centre_eV": -7.77, "lower_mark_eV": -8.2, "upper_mark_eV": -7.1}}, "states_at_the_fermi_level_per_eV_per_atom": 0.26, "mean_states_per_eV_per_atom_in_ranges_from_the_fermi_level": {"−1.5 to 0 eV": 0.34, "−0.3 to 0 eV": 0.27, "0 to 0.3 eV": 0.26, "0 to 1.5 eV": 0.26}, "shares_at_the_fermi_level_percent": {"Cu 3d": 24, "Zn 3d": 1, "the rest": 76}, "states_at_the_fermi_level_per_eV_per_atom_of_its_element": {"Cu 3d": 0.081, "Zn 3d": 0.007}}, "structure": {"cell": {"a": 2.587, "b": 8.368, "c": 4.4}, "sites": [["Cu", "2a", 0, 0, 0], ["Cu", "4d", 0, 0.2507, 0.3391], ["Zn", "2b", 0, 0.5, 0.9983]], "relaxed_in": "r²SCAN", "starting_structure": "a calculated one from the Alexandria database"}, "ground_state": {"method": "r²SCAN", "program": "our DFT code", "energy_above_hull_meV_per_atom": 15, "magnetic_order": "none"}, "notes_on_the_results": {"notes": ["Within 1.5 eV of the Fermi level the density of states, per eV and atom and averaged over about 0.1 eV, is highest (0.46) at the lower end of that range. Within 1.5 eV of the Fermi level it is lowest (0.24) at the upper end of that range.", "The rest of the states lies in shells that aren't named, such as most elements' outer s, or in no orbital, as between the atoms. At the Fermi level it is so large that the named shells are a poor description. Most metals' empty p shells aren't projected on, so their neighbours' counts and shares take in part of that weight.", "The remaining notes are on the crystal's structure and ground state.", "The crystal lies 15 meV per atom above another structure of this formula, one built by analogy with a form of Au₃Zn, in space group I4/mmm."]}, "run_times": {"this_property": ["Our DFT code, r²SCAN single point with density of states (4 atoms, 14×14×14 k-mesh, 26×26×26 k-mesh for the density of states): 78 s on 16 vCPUs (Intel Xeon)."]}}